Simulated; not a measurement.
{"formula": "Sr2ZrO4", "space_group": "Pbam", "property": "point defect", "of": {"defect": "O vacancy", "site": ["O", "4g", 0.2146, 0.0458, 0]}, "method": {"name": "HSE06 supercell at one k-point, with the atoms held where r²SCAN left them after a search in PBEsol, and corrected for its size", "program": "VASP 6.6.1, with our DFT code for the band gap and the permittivities, and pydefect 0.10.1 for the correction", "known_error": "Seven anion vacancies' levels were 0.5 eV from measured ones on average."}, "notes": ["The remaining notes are on the crystal's structure and ground state.", "The gap in r²SCAN is typically 20 to 30% too narrow, by our tests."], "caution": "Some of these results are doubtful; see the notes after them.", "values": {"host_band_gap_eV": 5.11, "stable_charges": [2, 1, 0], "further_charges_may_be_stable": true, "transition_levels": [{"charges": "+2/+1", "above_valence_band_eV": 3.21, "below_conduction_band_eV": 1.9}, {"charges": "+1/0", "above_valence_band_eV": 4.13, "below_conduction_band_eV": 0.98}]}, "structure": {"cell": {"a": 6.052, "b": 10.252, "c": 3.381}, "sites": [["Sr", "4g", 0.0669, 0.3204, 0], ["Zr", "2b", 0, 0, 0.5], ["O", "4g", 0.2146, 0.0458, 0], ["O", "4h", 0.1322, 0.8139, 0.5]], "relaxed_in": "r²SCAN", "starting_structure": "a calculated one from the Open Quantum Materials Database"}, "ground_state": {"method": "r²SCAN", "program": "our DFT code", "energy_above_hull_meV_per_atom": 30, "magnetic_order": "none"}, "notes_on_the_results": {"notes": ["Charges from +2 to 0 were calculated, in a supercell of 84 atoms whose images lie 11.8 Å apart. There, at one mean-value k-point, away from Γ, VASP relaxed six defect structures with PBEsol, and then, with r²SCAN, the best at each charge that the defect held. A relaxation stops, often at its first step in the second functional, once it is predicted to gain under 4 meV more in the first or 8 meV in the second, and that gain is counted. One that runs out of steps may have up to 50 meV left. The size correction (after Kumagai and Oba) uses a static permittivity of 12 to 50 by axis. Of two sites it is on the one that is lowest at a charge of +2, by 0.49 eV in PBEsol. Its other charges were started only there, and on another site its levels may differ.", "VASP then ran HSE06 on three of the defect's structures and on the perfect cell, with the atoms held. Those are the states that were stable in r²SCAN or might become so, and the hybrid hasn't tested any other charge. The valence-band top is the perfect cell's highest level, moved by r²SCAN's step from its k-point to the true top, and the gap of 5.1 eV is HSE06's by our DFT code.", "As the Fermi level rises through the gap, the defect's charge goes from +2 to +1, then 0. (+2/+1) lies 3.21 eV above the valence-band top and 1.90 eV below the conduction-band bottom. (+1/0) lies 4.13 eV above the valence-band top and 0.98 eV below the conduction-band bottom. No negative state was found to be stable in the gap.", "Counting from the valence-band top, the study from r²SCAN's energies, in the same gap, has (+2/+1) at 3.15 eV; (+1/0) at 4.14 eV.", "At a charge of +2, its 2 nearest Zr (at first 2.18 Å away) move about 0.35 Å outwards, and its 2 nearest Sr (at first 2.54 to 2.66 Å away) move about 0.2 Å outwards. At a charge of +1, with one unpaired electron and 58% of the atoms' spin on two Zr and two Sr, its 2 nearest Zr (at first 2.18 Å away) move about 0.2 Å outwards, and its 2 nearest Sr (at first 2.54 to 2.66 Å away) move about 0.1 Å outwards. At a charge of 0, its 2 nearest Zr (at first 2.18 Å away) move about 0.15 Å outwards, and its 2 nearest Sr (at first 2.54 to 2.66 Å away) move about 0.05 Å outwards.", "No run was made at a negative charge, since the search stops where PBEsol shows no level of the defect's own for more electrons, so such a state isn't ruled out.", "HSE06 often makes so wide a gap too narrow, by a few tenths of an eV or, in the widest, by over 2 eV, so levels may lie further from one edge or both than is given, and one just inside the true gap may be missed.", "The remaining notes are on the crystal's structure and ground state.", "Another structure of this formula, one built by analogy in space group P4_2/ncm, lies 15 meV per atom below the crystal."]}, "run_times": {"this_property": ["Our DFT code, r²SCAN single point (14 atoms, 48 k-points): 11 s on 4 vCPUs (AMD EPYC).", "Our DFT code, HSE06 single point with band energies (14 atoms, 30 k-points, bands at 3 k-points): 43 s on 16 vCPUs (AMD EPYC).", "Our DFT code, r²SCAN single point with band energies (14 atoms, 135 k-points, bands at 4 k-points): 17 s on 4 vCPUs (AMD EPYC).", "Our DFT code, r²SCAN DFPT Γ-point phonons, permittivity and Born charges with their ground state (14 atoms, 48 k-points, further k-points of its own for the field's response): 21 s on 16 vCPUs (AMD EPYC).", "pydefect, finite-size charge corrections, 8 runs: 2 to 3 s each on 4 vCPUs, summing to 17 s.", "Its runs, timed or not, include those on the perfect crystal, and the semilocal search for the defect's structures."]}}